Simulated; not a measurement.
{"material": "amorphous In₃₄Mg₃₀Zn₂₅Ga₁₁ oxide", "nominal_atomic_percent": {"Ga": 4.94, "In": 15.28, "Mg": 13.48, "O": 55.06, "Zn": 11.24}, "how_its_cells_were_made": "The learned potential PET-MAD-S 1.6 cooled 6 melts of about 99 atoms (starting temperature 3000 to 3300 K) at 68 to 220 K/ps, with its pressure corrected to DFT's, to 45% of their starting temperature, and then to 300 K in a few ps. VASP, in r²SCAN+rVV10 without spin, then relaxed each glass's atoms and volume at 0 K. Springs kept the hot anions from pairing. So fast a quench leaves more disorder than a real glass has, and the composition may really crystallise or unmix.", "cell": "Number 1 of 6. One cell's values scatter about the glass's.", "atoms_in_the_cell": {"Ga": 5, "In": 15, "Mg": 13, "O": 54, "Zn": 11}, "structure": {"method": "A learned potential's quench, last relaxed in r²SCAN+rVV10 by our DFT code.", "cubic_cell_side_angstrom": 10.722, "positions_angstrom": {"Ga": [[7.15, 5.15, 4.69], [6.98, 0.29, 0.35], [4.43, 10.51, 2.41], [8.95, 7.14, 3.74], [7.4, 3.39, 10.32]], "In": [[1.14, 0.25, 9.56], [3.17, 7.21, 2.0], [0.57, 0.35, 6.52], [1.27, 1.85, 3.53], [9.17, 10.28, 3.35], [8.8, 0.3, 8.68], [3.21, 8.8, 7.46], [5.32, 6.02, 9.64], [9.2, 4.4, 2.52], [4.76, 0.73, 8.63], [6.38, 10.13, 5.68], [0.99, 4.68, 4.69], [6.87, 2.09, 2.93], [1.55, 9.94, 1.81], [9.23, 2.44, 5.38]], "Mg": [[0.05, 8.08, 9.07], [10.02, 5.83, 6.64], [0.23, 7.17, 1.6], [5.81, 5.54, 1.89], [6.77, 8.81, 9.09], [4.2, 8.82, 10.27], [4.91, 4.28, 7.22], [9.72, 1.85, 1.0], [4.08, 4.49, 4.19], [2.5, 6.05, 6.96], [5.63, 6.9, 6.83], [10.49, 3.0, 8.3], [3.29, 10.66, 5.04]], "O": [[5.56, 5.01, 5.48], [8.74, 4.18, 9.31], [5.33, 3.62, 2.81], [3.62, 5.22, 8.6], [1.83, 7.43, 8.39], [9.1, 8.37, 2.27], [5.5, 1.03, 1.59], [8.56, 6.13, 5.35], [10.37, 6.01, 3.13], [4.58, 10.58, 6.68], [1.46, 8.16, 2.93], [7.51, 5.91, 2.94], [9.44, 1.59, 7.21], [3.83, 7.3, 6.11], [7.19, 7.12, 10.08], [10.34, 0.68, 4.7], [7.08, 1.65, 9.73], [10.63, 9.89, 8.14], [0.16, 0.69, 2.11], [10.45, 3.95, 6.4], [2.95, 4.37, 5.94], [10.17, 1.47, 9.88], [4.27, 2.6, 8.02], [2.83, 0.47, 3.05], [1.91, 9.5, 5.88], [3.09, 10.19, 9.11], [5.61, 10.18, 10.06], [0.86, 9.22, 0.02], [2.13, 1.48, 5.41], [2.91, 2.83, 0.33], [10.07, 6.86, 10.61], [9.58, 8.62, 4.82], [6.58, 8.04, 5.52], [8.04, 3.12, 1.35], [2.33, 3.83, 3.27], [6.39, 5.44, 7.93], [0.99, 4.48, 9.05], [3.57, 9.28, 1.35], [4.86, 9.72, 4.03], [7.53, 9.76, 7.46], [5.87, 4.31, 0.14], [9.35, 7.18, 7.86], [1.85, 6.03, 0.91], [10.43, 3.22, 3.78], [8.13, 0.62, 1.81], [0.94, 6.45, 5.75], [8.18, 9.74, 10.25], [7.84, 3.48, 4.25], [5.0, 8.0, 8.53], [1.47, 1.79, 8.08], [7.49, 0.68, 4.48], [4.68, 6.98, 0.61], [4.45, 6.29, 3.29], [10.62, 3.72, 1.08]], "Zn": [[2.64, 2.67, 6.76], [1.78, 4.06, 1.38], [0.9, 8.16, 4.88], [10.29, 4.95, 10.33], [2.71, 3.44, 9.24], [8.12, 5.99, 8.78], [8.49, 8.23, 6.46], [4.57, 2.97, 1.16], [2.09, 6.05, 9.71], [8.51, 7.99, 0.45], [4.85, 7.75, 4.48]]}}, "density": {"method": "The volume that VASP's r²SCAN+rVV10 gave after the learned potential's quench.", "known_error": "It was 4% from the measured density (root mean square) in 45 oxide glasses and dense films.", "g_per_cm3": 5.35}, "thermal_conductivity": {"method": "Calculated by the harmonic theory of Allen and Feldman, in r²SCAN+rVV10 without spin, by our plane-wave PAW DFT code. That relaxed the cell's atoms again at its volume, to 0.003 eV/Å, and found its force constants by perturbation theory, at 500 eV and Γ. They were interpolated to 4×4×4 wavevectors, with the long-ranged forces of the Born charges. A mode's diffusivity sums its couplings to the others by the heat flux, and we gave that sum's delta function a Gaussian's standard deviation of 1.1 meV, which is four spacings of the lower half of the modes. The modes have Bose–Einstein statistics, and the structure is frozen at every temperature. Anharmonicity, the long free paths of sound waves, any electrons' heat and a film's interfaces are left out.", "known_error": "It usually reads low, and it failed its check on films. For about 55 bulk oxide glasses at room temperature, it gave a median 0.8 of the measured value, and 0.65 to 1.1 for eight in ten. About a quarter of those were measured as diffusivities, which we multiplied by our own heat capacities. For 19 oxide and nitride films the median was 0.8 too, but that range was 0.5 to 1.6, and it predicted the changes between one laboratory's films no better than assuming none. In–Zn and In–Ga–Zn oxides read 0.45 to 0.75, and no oxide of Hf or Zr could be checked. Other temperatures are nearly unchecked, and the cold values can be much lower still, as Si₃N₄'s was at 100 K.", "at_300_k_w_per_m_k": 0.797, "along_x_y_and_z_at_300_k_w_per_m_k": [0.792, 0.78, 0.82], "by_temperature_w_per_m_k": {"100 K": 0.418, "150 K": 0.568, "200 K": 0.675, "250 K": 0.747, "300 K": 0.797, "400 K": 0.857, "500 K": 0.889, "600 K": 0.908}}, "dielectric_response": {"method": "Perturbation theory in r²SCAN+rVV10 by our DFT code, on a shifted 2×2×2 mesh, with the ions' part from the harmonic modes at Γ. One soft mode can dominate that part in a cell.", "known_error": "These weren't themselves checked against measurements. In 356 oxide cells both constants were a median 2% above those of a method in VASP, whose static constant erred by about 25% against measured oxides. That one was 1.6 to 1.8 times too high for five of nine films with much La or Zr, and only 0.4 to 0.6 of the four highest measured constants, those of Nb₂O₅, SrTa₂O₆, LaLuO₃ and a bismuth borate.", "electronic_dielectric_constant": 3.85, "static_dielectric_constant": 11.1, "mean_born_charges_e": {"Ga": 2.8, "In": 3.07, "Mg": 2.03, "O": -2.02, "Zn": 2.06}}, "notes_on_the_results": {"remarks": ["2 of the 6 melts showed Bragg peaks at first, and ended amorphous only when cooled again, faster."]}, "run_times": ["r²SCAN+rVV10 relaxation, perturbation theory with a field and Allen–Feldman sums in our DFT code (98 atoms): 621 s on 16 vCPUs (AMD EPYC)."]}